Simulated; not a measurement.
{"series": "W((CH3)3CN)(N(CH3)2)2*, on the clean faces of conductors", "what_changes": "the face", "about": "These values are gathered from the members' own records, and the series may have further members that aren't given here. A pair of members is compared in the methods that have both. The methods disagree on it if two put it in opposite orders, each by more than any stated margin, and it's otherwise too close to tell if one is within that margin. Signs are counted likewise. A percentage is null where the mean size is within the margin. Agreement between methods doesn't show that they're right.", "quantities": [{"quantity": "the energy of W(solid) + 8 CH4(g) + 3 NH3(g) → W((CH3)3CN)(N(CH3)2)2* + 10 H2(g), in eV", "methods_and_checks": ["Plane-wave PAW DFT. rev-vdW-DF2 made the structures and vibrations, from starts that learned potentials proposed, and r²SCAN+rVV10, optB88-vdW and RPBE are single points on those structures. optB88-vdW is close kin to rev-vdW-DF2, so their agreement shows little, and RPBE has no dispersion, so it binds large fragments too weakly. A star marks what is adsorbed. Each fragment is alone in its cell on a clean face, where a film that grows is crowded and rough. Energies are electronic, with no zero-point energy unless they say so. Against 9 binding energies of H, O and small molecules on Ru, Rh and Ir, derived from measurements, the mean absolute error was 0.33 eV (29% of the mean size) in rev-vdW-DF2, 0.49 (43%) in r²SCAN+rVV10, 0.33 (29%) in optB88-vdW and 0.29 (25%) in RPBE. In rev-vdW-DF2, all of them were too strong. RPBE's error is mostly that of NH₃ and two alkanes, which it binds too weakly or not at all. In rev-vdW-DF2, 7 differences between them of over 0.2 eV (0.61 on average) were 25% off, and 100% had the right sign. So rev-vdW-DF2 missed our pass mark (0.2 eV and 25%, with differences under 50% off and 85% right in sign). Trends between faces are barely tested. No measured case had a halogen, a precursor or a large ligand, or was on Mo or a compound. In all 26 whole reactions that were checked against tabulated enthalpies (of metal halides, carbonyls and RuO₄), all four methods put the way from the gaseous precursor to the film too far uphill, by a mean 1.6 to 1.9 eV a molecule (47% to 57% of the mean size). Their spread doesn't show this error, and how it's shared among the steps is unknown."], "members": [{"member": "W(110)", "rev-vdW-DF2": 3.28, "r²SCAN+rVV10": 3.77, "optB88-vdW": 3.02, "RPBE": 7.55}, {"member": "tetragonal WSi₂(112)", "rev-vdW-DF2": 4.04, "r²SCAN+rVV10": 4.67, "optB88-vdW": 3.76, "RPBE": 7.8}], "agreement": {"margin": 0.05, "all methods but RPBE": {"on_each_member's_sign": {"agree": 2, "disagree": 0}, "on_each_pair's_order": {"agree": 1, "disagree": 0}}, "all methods": {"on_each_member's_sign": {"agree": 2, "disagree": 0}, "on_each_pair's_order": {"agree": 1, "disagree": 0}}, "r²SCAN+rVV10 against rev-vdW-DF2": {"on_each_member's_sign": {"agree": 2, "disagree": 0}, "on_each_pair's_order": {"agree": 1, "disagree": 0}, "mean_difference": 0.56, "mean_absolute_difference_as_percent_of_the_mean_size": 15.3, "mean_absolute_difference_in_changes_between_members_as_percent_of_their_mean_size": 18.4}, "optB88-vdW against rev-vdW-DF2": {"on_each_member's_sign": {"agree": 2, "disagree": 0}, "on_each_pair's_order": {"agree": 1, "disagree": 0}, "mean_difference": -0.27, "mean_absolute_difference_as_percent_of_the_mean_size": 7.4, "mean_absolute_difference_in_changes_between_members_as_percent_of_their_mean_size": 2.6}, "RPBE against rev-vdW-DF2": {"on_each_member's_sign": {"agree": 2, "disagree": 0}, "on_each_pair's_order": {"agree": 1, "disagree": 0}, "mean_difference": 4.01, "mean_absolute_difference_as_percent_of_the_mean_size": 109.7, "mean_absolute_difference_in_changes_between_members_as_percent_of_their_mean_size": 67.1}}}]}